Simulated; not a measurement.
{"formula": "V6Cr5Rh", "space_group": "Immm", "property": "plasma frequency and Fermi velocity", "method": {"name": "r²SCAN", "program": "The DFT code and BoltzTraP2 26.3.1", "known_error": "In our tests on 28 metals, its plasma frequencies missed the measured ones by 13% in the median and were mostly too high, most of all in the magnets Fe and FeSn, at 1.7 and 2.6 times the measured."}, "notes": ["BoltzTraP2 interpolated the bands from 578 irreducible k-points. The sums over the Fermi surface are at 300 K, without spin–orbit coupling. The plasma frequency is Drude's, unscreened. All electrons are taken to have one mean free path λ, which isn't calculated. Correlations that make electrons heavier are left out.", "These are the figures of the magnetic order that is given, and can change much with that order.", "The remaining notes are on the crystal's structure and ground state.", "r²SCAN puts the magnetic metals Cr, Fe and Co too low in energy beside many of their compounds, so one that has been made can seem unstable, most of all where that element is among its competing phases.", "r²SCAN can give a metal moments that are too large, or that the real one lacks, and can choose the wrong order."], "structure": {"cell": {"a": 4.181, "b": 5.914, "c": 12.458}, "sites": [["V", "4g", 0, 0.2423, 0], ["V", "8l", 0, 0.2534, 0.3308], ["Cr", "2b", 0, 0.5, 0.5], ["Cr", "4i", 0, 0, 0.1665], ["Cr", "4j", 0.5, 0, 0.3338], ["Rh", "2c", 0.5, 0.5, 0]], "relaxed_in": "r²SCAN", "starting_structure": "a calculated one from the Alexandria database"}, "values": {"plasma_frequency_eV": 4.6, "rms_fermi_velocity_1e5_m_per_s": 4.16, "resistivity_times_mean_free_path_1e-16_ohm_m2": 11.3, "lowest_plasma_frequency_eV": 4.17, "highest_plasma_frequency_eV": 5.02, "resistivity_times_mean_free_path_along_best_axis_1e-16_ohm_m2": 9.63, "resistivity_times_mean_free_path_along_worst_axis_1e-16_ohm_m2": 13.0, "spin_polarisation_of_current_percent": -7}, "ground_state": {"method": "r²SCAN", "program": "dft", "energy_above_hull_meV_per_atom": 29, "magnetic_order": "ferrimagnetic"}, "notes_on_the_results": {"notes": ["The plasma frequency is 5.02 eV along b, 4.56 along a and 4.17 along c, with a root mean square of 4.60.", "The resistivity times λ is 9.63 × 10⁻¹⁶ Ω m² along b, 11.8 along a and 13.0 along c, with a harmonic mean of 11.3.", "The mean plasma frequency is 3.14 eV for the majority spin and 3.36 eV for the minority spin, which add in squares. In these sums the two spins have 0.11 and 0.49 states per eV and atom, with root-mean-square velocities of 6.56 and 3.37 × 10⁵ m/s. With one relaxation time, the current's spin polarisation is 7%, in favour of the minority spin."]}, "run_times": {"this_property": ["r²SCAN single point with band energies, 6 runs (12 atoms, 560 k-points, spin-polarised): from 22 s (bands at 93 k-points) to 58 s (bands at 289 k-points) on 16 vCPUs, summing to 4.4 min.", "BoltzTraP2, band interpolation and Boltzmann transport, 3 runs (12 atoms): from 7 s (21 bands, 93 irreducible k-points) to 16 s (23 bands, 578 irreducible k-points) on 4 vCPUs (AMD EPYC), summing to 32 s.", "Together these used 73 vCPU-minutes."]}}